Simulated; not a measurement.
{"formula": "Cr", "space_group": "Im-3m", "property": "dilute substitutional solute", "of": {"solute": "Hf"}, "method": {"name": "r²SCAN supercell, relaxed in a fixed cell and corrected for its strain", "program": "dft", "known_error": "In pure non-magnetic metals, plain r²SCAN missed 22 measured heats of solution by 0.13 eV on average and up to 0.5, 32 changes of volume by 0.6 Å³ and up to 3.8, with transition metals' the worst, and 18 bindings with a vacancy by 0.07 eV and up to 0.2, and all three heats at saturation were 0.3 to 0.7 eV too high; no magnet was checked in this functional."}, "notes": ["One atom of Hf took the place of one of Cr in an antiferromagnetic supercell of 64 atoms that repeats every 10.3 Å, and the atoms were relaxed in the fixed cell.", "No site between the atoms was calculated. Each relaxation kept its starting symmetry, so a lower form with less would have been missed. Zero-point motion and the entropy of vibrations are left out.", "The remaining notes are on the crystal's structure and ground state.", "r²SCAN can give a metal moments that are too large, or that the real one lacks, and can choose the wrong order.", "r²SCAN's large moments on Cr made several metals' volumes over 5% too large in our tests."], "caution": "The crystal's structure or ground state is in some doubt; see the notes after the results.", "values": {"replaces": "Cr", "heat_of_solution_from_its_element_eV": 1.6, "heat_of_solution_at_saturation_eV": 1.6, "change_of_volume_Å3_per_solute_atom": 11.0, "solute_moment_μB": 0.2}, "structure": {"cell": {"a": 2.961}, "sites": [["Cr", "2a", 0, 0, 0]], "relaxed_in": "r²SCAN", "starting_structure": "a measured one from the Crystallography Open Database"}, "ground_state": {"method": "r²SCAN", "program": "dft", "energy_above_hull_meV_per_atom": 0, "magnetic_order": "antiferromagnetic"}, "notes_on_the_results": {"notes": ["Its heat of solution is 1.60 eV, counted from hcp Hf (space group P6_3/mmc). None of the compounds of Hf that were calculated would form first, so the heat at saturation is the same. The higher that is, the less dissolves.", "Relaxing moves the nearest atoms: 14 Cr by 0.05 Å outwards on average. By the cell's stress and the host's bulk modulus, each atom of Hf would swell the crystal by 11.0 Å³, or 84% of a mean atom's volume. For the fixed cell's strain, 0.03 eV has been taken off its energy there. For so large a misfit, larger cells changed the heats by up to 0.2 eV in our tests. The Hf has a moment of 0.17 μB. A real solute's may fluctuate or be screened, which this calculation can't show, and its size and heat depend on it.", "The remaining notes are on the crystal's structure and ground state.", "Its volume ends 8% larger than in the measured structure from which it began, which is beyond the usual error.", "Learned potentials relaxed some other structures of this formula and put them higher, and DFT didn't calculate them, so one may still be lower."]}, "run_times": {"this_property": ["Choice of a supercell: 4 s on 16 vCPUs (AMD EPYC).", "r²SCAN single point, 3 runs (2 atoms, 6,912 k-points, spin-polarised): 6 to 7 s each on 4 vCPUs (AMD EPYC), summing to 19 s.", "r²SCAN single point (64 atoms, 6×6×6 k-mesh, spin-polarised): 1.8 min on 16 vCPUs (AMD EPYC).", "r²SCAN relaxation in a fixed cell, 2 runs (64 atoms, 3×3×3 k-mesh, spin-polarised): 36 s (4 steps) and 50 s (5 steps) on 16 vCPUs (AMD EPYC).", "Together these used 54 vCPU-minutes.", "Its runs, timed or not, include those on the perfect crystal, but not any shared ones behind its elements' energies and its competing phases."]}}